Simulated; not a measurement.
{"formula": "Ba4SrNb3O12", "space_group": "Im-3m", "property": "magnetic moments under pressure", "method": {"name": "r²SCAN, from cells of slightly less and more volume with the shape and atoms relaxed, at 0 K", "program": "dft", "known_error": "In our tests of r²SCAN on three strongly magnetic metals, the net moment's fall with pressure was within 12% of the measured one in two of them, but three times too small in YFe₂, and in 29 crystals whose d ln m/d ln V was 1 or more, another meta-GGA found no magnetic order in half, and typically differed by a factor of two in the rest."}, "notes": ["The remaining notes are on the crystal's structure and ground state.", "Without a U, r²SCAN can turn an insulating oxide or halide with moments into a metal.", "r²SCAN can give a metal moments that are too large, or that the real one lacks, and can choose the wrong order."], "caution": "Some of these results are doubtful; see the notes after them.", "values": {"log_moment_slope_with_log_volume": null, "hydrostatic_bulk_modulus_GPa": 143}, "structure": {"cell": {"a": 8.433}, "sites": [["Ba", "8c", 0.25, 0.25, 0.25], ["Sr", "2a", 0, 0, 0], ["Nb", "6b", 0, 0.5, 0.5], ["O", "12d", 0.25, 0, 0.5], ["O", "12e", 0.2742, 0, 0]], "relaxed_in": "r²SCAN", "starting_structure": "a calculated one from the Alexandria database"}, "ground_state": {"method": "r²SCAN", "program": "dft", "energy_above_hull_meV_per_atom": 66, "magnetic_order": "ferromagnetic"}, "notes_on_the_results": {"notes": ["With 2% less and more volume (steps of 0.02 in ln V), and the shape and atoms relaxed, in the same magnetic order, the pressure changes by +2.99 and −2.73 GPa, which is a bulk modulus of 143 GPa.", "The integral of the spin density's size, which is 0.05 μB per atom, changes by −4.11% when squeezed and by +1.97% when stretched. Those make no single slope, as where the spin state changes. The squeezed side alone gives a d ln m/d ln V of 2.06 and the stretched side 0.98, and neither counts as a result.", "Its elastic constants didn't settle whether the structure is mechanically stable, and these results are for it with its symmetry kept.", "The remaining notes are on the crystal's structure and ground state.", "The ground state's Fermi level lies about 0.4 eV above a gap of about 2.9 eV, with 1 electron between them for every 20 atoms. A functional without exact exchange, or a high symmetry, can spread out a carrier that the real crystal traps."]}, "run_times": {"this_property": ["r²SCAN relaxation in a fixed cell, 3 runs (20 atoms, 7×7×7 k-mesh, spin-polarised): from 12 s (2 steps) to 28 s (3 steps) on 16 vCPUs (Intel Xeon), summing to 66 s."]}}